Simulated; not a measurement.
{"formula": "Ge3Si", "space_group": "P-4m2", "property": "relaxed structure and formation energy", "method": {"name": "r²SCAN", "program": "dft", "known_error": "On alloys and other crystals with few anions or none in our tests, it missed measured formation enthalpies by 0.05 eV per atom and volumes by 1.5% on average. Its competing phases and elements may have used one too. Put on one zero, their energies agreed within 0.13 meV per atom in nine of ten, but about one magnetic run in fifty ended in another state."}, "notes": ["A learned potential took the relaxation's first steps, and DFT finished it. No distortion of lower symmetry was looked for, except any that an order of spins or orbitals brings, so the crystal may be unstable against one.", "The hull is built from a list of measured and predicted phases of these elements, in the same method. Most of those were relaxed by a learned potential and then loosely by DFT, which in a few left the potential's cell as it was.", "A label such as Ge1 counts that element's sites, in the structure's order.", "The formation energy is relative to diamond Ge and diamond Si.", "Our list of phases has no other structure of this formula, so none was compared."], "caution": "Some of these results are doubtful; see the notes after them.", "structure": {"cell": {"a": 3.967, "c": 5.604}, "sites": [["Ge", "1a", 0, 0, 0], ["Ge", "2g", 0, 0.5, 0.2557], ["Si", "1c", 0.5, 0.5, 0.5]], "relaxed_in": "r²SCAN", "before_relaxation": {"source": "an ordered model of a disordered alloy, made by putting other elements into a structure from the Materials Project or the Crystallography Open Database and relaxing it with the learned potential PET-OMat", "space_group": "P-4m2", "cell": {"a": 4.016, "c": 5.676}, "sites": [["Ge", "1a", 0, 0, 0], ["Ge", "2g", 0, 0.5, 0.2564], ["Si", "1c", 0.5, 0.5, 0.5]]}}, "values": {"formation_energy_eV_per_atom": 0.008, "energy_above_hull_meV_per_atom": 8, "cohesive_energy_eV_per_atom": 4.07, "band_gap_eV": 0.56, "gap_is_direct": false, "least_direct_gap_eV": 0.87, "density_g_per_cm3": 4.63, "volume_Å3_per_atom": 22.04, "magnetic_order": "none", "dimensions_of_bonding": 3, "is_polar": false, "nearest_neighbours_Å": {"Ge–Si": 2.41, "Ge–Ge": 2.45}, "neighbours": {"Ge1": "4 Ge at 2.45 Å [tetrahedron]", "Ge2": "2 Si at 2.41 Å and 2 Ge at 2.45 Å", "Si": "4 Ge at 2.41 Å [tetrahedron]"}, "shortest_distances_of_other_pairs_Å": {"Si–Si": 3.97}, "lowest_mixture_of_other_formulas": [{"formula": "Ge", "share_of_atoms": 0.75}, {"formula": "Si", "share_of_atoms": 0.25}], "energy_above_that_mixture_meV_per_atom": 8}, "notes_on_the_results": {"notes": ["With a gap as narrow as this crystal's, r²SCAN can put the wrong valley lowest, as it does in Ge.", "No moments survive from a start with parallel spins.", "The band gap is indirect, from Γ to R. The least direct gap lies at a point near k = (0, 0, 0.05). Here k is in the reciprocal axes of the conventional cell.", "At its size, the gap in r²SCAN is typically 20 to 40% too narrow, by our tests, and can be under half the real one."]}, "run_times": {"relaxation_and_ground_state": ["The learned potential PET-MAD, first guess at the structure, which DFT may not use (4 atoms): 11 s on 4 vCPUs (AMD EPYC).", "r²SCAN single point, 2 runs (4 atoms): 7 s (96 k-points, spin-polarised) and 7 s (490 k-points) on 4 vCPUs (AMD EPYC).", "r²SCAN relaxation (4 atoms, 192 k-points, 5 steps): 9 s on 4 vCPUs (AMD EPYC).", "r²SCAN single point with band energies, 4 runs (4 atoms, 256 k-points): from 3 s (bands at 5 k-points) to 7 s (bands at 22 k-points) on 4 vCPUs (AMD EPYC), summing to 21 s.", "Together these used 3.7 vCPU-minutes."]}}